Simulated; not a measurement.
{"formula": "Sc2NiPt2Cu", "space_group": "Ibam", "property": "optical response and colour of a metal", "method": {"name": "r²SCAN", "program": "dft", "known_error": "In our tests on 21 metals, its reflectance near 633 nm missed the measured one by 4 percentage points in the median, but by 19 to 28 in copper, TiN and AuAl₂, and in an earlier test by 38 in VN."}, "notes": ["The spectrum is that of independent particles, without local fields or spin–orbit coupling. The free electrons' damping isn't calculated, but taken as 0.1 eV. The transitions between bands are smeared by 0.1 eV, and their lifetimes, which would smooth peaks and dips, are left out.", "A reflectance is a flat surface's at normal incidence, and the colour is that of its mirror reflection in daylight. They and ε are means over polarisations. The film is free-standing and has that mean ε, and the sunlight is AM1.5G. The sphere is far smaller than the wavelength, and a value for a range is a mean over photon energy.", "The lowest plasmon is taken as the first energy at which ε₁ rises through zero with an ε₂ under 2, or under 5 if that zero is sharp. The strongest peak of energy loss can lie far higher. Over 8 eV ε₁ often grazes zero, so the plasmon can be many eV wide, and another zero could have counted. Its energy hasn't been tested against measurement."], "values": {"unscreened_plasma_energy_of_free_electrons_eV": 3.24, "least_unscreened_plasma_energy_over_polarisations_eV": 3.06, "polarisation_of_plasmon_and_onset": "along b", "lowest_plasmon_eV": 10.1, "interband_onset_eV": null, "reflectance_percent": {"450 nm": 58, "550 nm": 59, "633 nm": 58, "650 nm": 57}, "permittivity_at_633_nm": {"ε1": 1.8, "ε2": 27}, "interband_ε2": {"0.5 eV": 49, "0.75 eV": 64, "1 eV": 39, "1.25 eV": 30, "1.5 eV": 28, "2 eV": 27, "3 eV": 15, "5 eV": 8.5}, "colour_CIELAB": {"L*": 81, "a*": -1, "b*": 0, "C*": 1}, "sunlight_absorbed_by_an_opaque_piece_percent": 40, "daylight_through_a_10_nm_film_percent": 17, "width_of_hyperbolic_range_eV": 0.0, "absorption_of_a_small_sphere_in_water_um2_per_um3": {"400 to 700 nm": 12, "700 to 1350 nm": 4.4}, "mean_interband_ε2_from_800_to_2500_nm": 43}, "structure": {"cell": {"a": 5.345, "b": 13.662, "c": 5.348}, "sites": [["Sc", "8j", 0.2453, 0.328, 0], ["Ni", "4a", 0, 0, 0.25], ["Pt", "8j", 0.2458, 0.1281, 0], ["Cu", "4b", 0.5, 0, 0.25]], "relaxed_in": "r²SCAN", "starting_structure": "a calculated one from the Alexandria database"}, "ground_state": {"method": "r²SCAN", "program": "dft", "energy_above_hull_meV_per_atom": 59, "magnetic_order": "none"}, "notes_on_the_results": {"notes": ["The free electrons' plasma energy is 3.24 eV (3.1 along a, 3.6 along b and 3.1 along c). The plasmon is given for light polarised along b, where the crystal conducts best. That polarisation's ε₁ first rises through zero at 0.48 eV, but with an ε₂ of 47 that is too damped to count as a plasmon. The lowest zero that is sharp, or has little loss, is the plasmon at 10.10 eV.", "Up to 8 eV, the mean ε₂ of the transitions between bands has a local peak of 68 at 0.7 eV. For light polarised along b, the ε₂ of the transitions between bands is already over 1 at 0.3 eV, the lowest energy that is looked at, so no onset is given. A clear window, in which it stays under 1 just above the plasmon, is looked for only where the plasmon lies under 5 eV.", "At 633 nm, by axis, ε is −0.38 + 30i along a, 3.4 + 24i along b and 2.2 + 29i along c. Depending on the polarisation, it reflects 60% along a, 55% along b and 58% along c, a contrast of 5 points.", "The absorption of a small sphere of it in water has no strong, clear peak between 0.5 and 5 eV, but rises to 62 μm² per μm³ by 5 eV. The sphere's plasmon needs ε₁ near −3.5 and a small ε₂.", "From 1.94 eV to 2.40 eV, ε₁ is negative for one polarisation and positive for another, and that is the widest of several such stretches. But to count as hyperbolic it has to be larger in size than ε₂ in both, and no such range is 0.05 eV wide. Within that stretch it comes nearest at 2.25 eV, where ε is −2.6 + 27i along a, 2.2 + 23i along b and −2.8 + 28i along c."]}, "run_times": {"this_property": ["r²SCAN single point with independent-particle optics (12 atoms, 288 k-points, 144-point k-mesh for the optics, 205 bands, k·p interpolation between the k-points): 1.9 min on 4 vCPUs (Intel Xeon)."]}}